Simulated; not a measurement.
{"formula": "Fr2Pd3Te4", "space_group": "Fmmm", "property": "refractive index and optical absorption", "method": {"name": "r²SCAN+rVV10 by independent particles, moved to HSE06's gap, without excitons, local fields, phonons or spin–orbit coupling", "program": "dft", "known_error": "In our tests on 54 crystals with direct gaps over 1.2 eV, it missed the refractive index measured below the gap by 3% on average, while Abbe numbers were about a quarter too high, and absorption near the edge was often only half the measured."}, "notes": ["If p, d or f levels of Te form a band edge, spin–orbit coupling mixes them, which can brighten a weak or forbidden transition, though not one that parity forbids, and can shrink the spread between polarisations.", "The onsets share the error of HSE06's gap. In our tests on nine compounds of Pd, Pt or Ir without moments, none an oxide, fluoride or chloride, HSE06 missed the measured gap by 0.3 eV on average, either way.", "Coordinates of k are in the reciprocal axes of the conventional cell.", "The remaining notes are on the crystal's structure and ground state.", "Nearly all the compounds of Fr from which the hull is built are copies of like elements' compounds, so a missing competing phase is likelier than usual.", "Without spin–orbit coupling, a narrow gap in r²SCAN+rVV10 of a compound of Sb, Te, Hg or Tl can be too wide as well as too narrow."], "structure": {"cell": {"a": 6.916, "b": 11.971, "c": 14.639}, "sites": [["Fr", "8i", 0, 0, 0.3548], ["Pd", "4a", 0, 0, 0], ["Pd", "8e", 0.25, 0.25, 0], ["Te", "16m", 0, 0.167, 0.1175]], "relaxed_in": "r²SCAN+rVV10", "starting_structure": "a guess, made by putting other elements into another crystal's structure, with its cell estimated from like compounds, by learned potentials and a fit to DFT's volumes"}, "values": {"refractive_index_at_long_wavelengths": 2.97, "electronic_permittivity": 8.85, "refractive_index_at_589_nm": 4.33, "refractive_index_at_589_nm_by_polarisation": {"along a": 4.58, "along b": 4.55, "along c": 4.17}, "birefringence_at_long_wavelengths": 0.114, "birefringence_at_589_nm": 0.407, "abbe_number": null, "onset_of_direct_absorption_at_1_per_μm_eV": 1.56, "onset_above_band_gap_eV": 0.32, "onset_of_direct_absorption_at_10_per_μm_eV": 1.95, "direct_absorption_at_589_nm_per_μm": 24, "efficiency_of_an_ideal_solar_cell_0.5_μm_thick_by_direct_absorption_percent": 22.9}, "ground_state": {"method": "r²SCAN+rVV10", "program": "dft", "energy_above_hull_meV_per_atom": 0, "magnetic_order": "none"}, "notes_on_the_results": {"notes": ["Every transition is moved up by 0.50 eV, which makes the least direct gap 1.50 eV, as in HSE06. The band gap in HSE06 is 1.24 eV, and without phonons nothing is absorbed between the two.", "The transition across r²SCAN+rVV10's least direct gap, at a point near k = (0.71, 0.06, 0), is weak: its Kane energy 2|p|²/m is 0.11 eV, as a mean over polarisations (0.00 along a, 0.00 along b and 0.32 along c). The first transition at that point whose mean Kane energy is 1 eV or more lies 0.61 eV higher.", "Some polarisation reaches 1 per μm at 1.51 eV, and at 1.97 eV all of them do, a spread of 0.46 eV. By axis, it is first reached at 1.97 eV along a, 1.69 eV along b and 1.51 eV along c.", "Up to 8 eV, the mean ε₂, smoothed by 0.1 eV, has peaks of 14 at 2.3 eV and 8.0 at 4.9 eV.", "Light of 589 nm lies above the direct gap, so the index there is the real part of a complex one, which we haven't tested and which can change fast with the wavelength. The mean index doesn't rise from 656 nm to 486, where it is 4.12 and 2.93, so it has no Abbe number.", "Sunlight (AM1.5G) offers 38.2 mA/cm² above the band gap of 1.24 eV, of which a film 500 nm thick on a mirror, with no reflection at its front, absorbs 26.7 by direct transitions. With only the radiative loss of a perfect absorber with that gap, a film's efficiency would be 22.9%.", "Spin–orbit coupling, which is left out, narrows the band gap by 0.05 eV, but hardly changes the least direct one."]}, "run_times": {"this_property": ["HSE06 single point with band energies (9 atoms, 63 k-points, bands at 8 k-points): 32 s on 32 vCPUs (Intel Xeon).", "HSE06 single point (9 atoms, 63 k-points): 32 s on 16 vCPUs (Intel Xeon).", "r²SCAN+rVV10 single point with independent-particle optics, 2 runs (9 atoms, 5×5×5 k-mesh): 63 s (1 k-point for the optics, 31 empty bands) and 8.8 min (68 empty bands, k·p interpolation between the k-points) on 4 vCPUs (Intel Xeon).", "Together these used 65 vCPU-minutes."]}}